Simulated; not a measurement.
{"formula": "La4AuGaO", "space_group": "Cmcm", "property": "Mössbauer parameters", "of": {"nucleus": "197Au"}, "method": {"name": "r²SCAN", "program": "dft", "known_error": "Those of linear gold(I) were 11 to 38% too small, and those of square-planar gold(III) up to 1.9 mm/s off, most of all where the measured one is near zero."}, "notes": ["Spin–orbit coupling is left out, which can move the gradients at and beside Au. In our tests it moved some heavy elements' by next to nothing, and Bi's in Bi₂Se₃ by over half.", "The line was fitted to shifts from −1.47 to +2.45 mm/s, so one outside that range may be further off."], "values": {"sites": {"Au": {"isomer_shift_mm_per_s": null, "quadrupole_splitting_mm_per_s": 5.01, "Vzz_1e21_V_per_m2": 47.2, "asymmetry": 0.02, "Vzz_axis": "along b (towards a neighbouring La)"}}}, "structure": {"cell": {"a": 7.077, "b": 15.329, "c": 7.072}, "sites": [["La", "4c", 0, 0.065, 0.25], ["La", "4c", 0, 0.4322, 0.25], ["La", "8d", 0.25, 0.25, 0], ["Au", "4c", 0, 0.8798, 0.25], ["Ga", "4c", 0, 0.6266, 0.25], ["O", "4c", 0, 0.2536, 0.25]], "relaxed_in": "r²SCAN", "starting_structure": "a calculated one from the Alexandria database"}, "ground_state": {"method": "r²SCAN", "program": "dft", "energy_above_hull_meV_per_atom": 49, "magnetic_order": "none"}, "notes_on_the_results": {"notes": ["The parameters are for atoms at rest. Velocities are for the γ ray of 77.3 keV. The splitting has the sign of eQVzz, for the ground level's tabulated quadrupole moment Q of +547 mb (Stone, IAEA, INDC(NDS)-0833, 2021).", "At Au the isomer shift comes out as +6.86 mm/s.", "By Löwdin's projections in the DFT code, Au's d orbitals hold 9.53 electrons, and dxy + dx²−y² − (dxz + dyz)/2 − dz² is +0.06, with z along the axis of Vzz. These counts move charge from anions to cations, so they compare only between sites with like neighbours, and to about 0.03 electron. A positive imbalance makes Vzz more positive, but uneven p orbitals, which aren't counted, often outweigh it.", "The isomer shift is against a source in Pt, from the density at the nucleus by a straight line that is fitted to the measured shifts of 12 sites. It misses those by nearly a fifth of their range, so the shift isn't given as a value."]}, "run_times": {"this_property": ["r²SCAN single point with electric field gradients (14 atoms, 504 k-points): 3.8 min on 4 vCPUs (Intel Xeon).", "r²SCAN single point with electric field gradients on a coarser k-mesh as a check (14 atoms, 256 k-points): 87 s on 4 vCPUs (Intel Xeon).", "r²SCAN single point (14 atoms, 256 k-points): 23 s on 16 vCPUs (AMD EPYC).", "Together these used 27 vCPU-minutes."]}}